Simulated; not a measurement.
{"formula": "CaTe2O5", "space_group": "P2_1/c", "property": "Seebeck coefficient against doping and temperature", "of": {"carriers": "electrons"}, "method": {"name": "Boltzmann equation at a constant relaxation time, on r²SCAN's bands with spin–orbit coupling", "program": "The DFT code and BoltzTraP2 26.3.1", "known_error": "In our only tests with gaps over 1 eV in r²SCAN, on three oxides and TiCoSb, whose gaps reach 2.2 eV, it fell short of all 14 measured coefficients, typically by a third. Our checks add no k-points between the lines that a note describes, so a value can occasionally be off by several times what they show, above all where many bands cross near an edge, as in a supercell."}, "notes": ["Each mass is that of one parabolic band with as many electrons and the same conductivity or Seebeck coefficient.", "The values without an axis are for grains of all orientations side by side. In so low a symmetry the axes are the conductivity's principal ones, which are found anew at each doping and temperature.", "While one sign of carrier conducts, the coefficient depends on how the relaxation time changes with energy, and not on its length. The second set of values has scattering in proportion to the density of states, which in doped crystals missed measurements by more, nearly always falling short, and sometimes had the wrong sign.", "The highest power factor is sought among the dopings of 10¹⁷ to 10²¹ per cm³ that give the coefficient the carriers' own sign, and leave the Fermi level within 0.5 eV of the gap.", "Doping only moves the Fermi level in the static crystal's bands, which is crude at 10²¹ per cm³. Phonon drag and polarons are left out, and whether the crystal can be so doped or so heated isn't calculated.", "The remaining notes are on the crystal's structure and ground state.", "The gap in r²SCAN is typically 20 to 30% too narrow, by our tests."], "values": {"net_doping_per_cm3": [1e+18, 1e+19, 1e+20, 1e+21], "seebeck_coefficient_microvolt_per_K": {"300 K": [-502, -306, -131, -43], "600 K": [-605, -408, -220, -79], "900 K": [-669, -472, -278, -110]}, "seebeck_coefficient_with_scattering_by_density_of_states_microvolt_per_K": {"300 K": [-447, -252, -79, 37], "600 K": [-534, -336, -145, 4], "900 K": [-593, -395, -200, -31]}, "seebeck_coefficient_by_axis_microvolt_per_K": {"best conducting": {"300 K": [-499, -303, -128, -68], "600 K": [-592, -394, -204, -110], "900 K": [-700, -502, -308, -137]}, "second": {"300 K": [-509, -313, -142, -19], "600 K": [-630, -432, -246, -43], "900 K": [-645, -447, -252, -71]}, "third": {"300 K": [-492, -295, -114, 27], "600 K": [-570, -372, -179, -21], "900 K": [-628, -430, -235, -74]}}, "conductivity_over_relaxation_time_1e18_per_ohm_m_s": {"300 K": [0.027, 0.27, 2.5, 12], "600 K": [0.02, 0.2, 1.8, 11], "900 K": [0.014, 0.14, 1.3, 8.9]}, "conductivity_over_relaxation_time_by_axis_1e18_per_ohm_m_s": {"best conducting": {"300 K": [0.04, 0.39, 3.6, 20], "600 K": [0.028, 0.28, 2.5, 18], "900 K": [0.02, 0.2, 2.0, 16]}, "second": {"300 K": [0.03, 0.3, 2.9, 15], "600 K": [0.025, 0.25, 2.4, 12], "900 K": [0.018, 0.18, 1.6, 9.3]}, "third": {"300 K": [0.012, 0.11, 0.99, 2.1], "600 K": [0.0072, 0.071, 0.61, 2.0], "900 K": [0.0042, 0.041, 0.37, 1.7]}}, "fermi_level_above_the_conduction_band_bottom_eV": {"300 K": [-0.09, -0.02, 0.06, 0.21], "600 K": [-0.24, -0.12, 0.01, 0.19], "900 K": [-0.43, -0.25, -0.07, 0.16]}, "conductivity_mass_in_electron_masses": {"300 K": [1.0, 1.0, 1.1, 2.3], "600 K": [1.4, 1.4, 1.5, 2.6], "900 K": [2.0, 2.0, 2.1, 3.2]}, "seebeck_mass_in_electron_masses": {"300 K": [1.1, 1.1, 1.1, 1.4], "600 K": [1.2, 1.2, 1.2, 1.4], "900 K": [1.3, 1.3, 1.3, 1.3]}, "highest_power_factor_over_relaxation_time_1e10_W_per_m_K2_s": {"300 K": 4.3, "600 K": 9.9, "900 K": 13}, "doping_at_that_power_factor_per_cm3": {"300 K": 9e+19, "600 K": 2e+20, "900 K": 4e+20}, "seebeck_coefficient_at_that_power_factor_microvolt_per_K": {"300 K": -139, "600 K": -160, "900 K": -175}, "gap_of_these_bands_eV": 3.88}, "structure": {"cell": {"a": 9.469, "b": 5.735, "c": 11.093, "beta": 114.76}, "sites": [["Ca", "4e", 0.0221, 0.2012, 0.1396], ["Te", "4e", 0.2612, 0.6809, 0.2215], ["Te", "4e", 0.3492, 0.143, 0.4901], ["O", "4e", 0.1171, 0.6428, 0.5866], ["O", "4e", 0.1391, 0.511, 0.2855], ["O", "4e", 0.2043, 0.522, 0.8453], ["O", "4e", 0.2253, 0.0883, 0.5977], ["O", "4e", 0.4779, 0.6066, 0.0909]], "relaxed_in": "r²SCAN", "starting_structure": "a measured one from the Crystallography Open Database"}, "ground_state": {"method": "r²SCAN", "program": "dft", "energy_above_hull_meV_per_atom": 0, "magnetic_order": "none"}, "notes_on_the_results": {"notes": ["The bands have a gap of 3.88 eV, against a gap of 3.89 eV without spin–orbit coupling.", "Within 0.3 eV of their bottom, the conduction bands have minima at Γ (one valley).", "The sums count the calculated bands' states within 1.2 eV of the band edges, with BoltzTraP2's limit on the Fermi function's argument (fd._FD_XMAX) set to 60. For the second set, our script finds the mean squared velocity at each energy in bins of 0.005 meV, on up to eight randomly shifted k-meshes.", "BoltzTraP2 interpolated the bands from 524 k-points that symmetry leaves distinct, and misses further points near the edges by about 1 meV. The crystal's lattice planes lie up to 10.1 Å apart, so each k-point near a band edge was put on a line of 16 across the zone, at right angles to those planes. As a check, the sums were repeated with lines of half as many, and with a Fourier series that is smoother from one line to the next, each time with other random shifts. That changes the given tables of Seebeck coefficients and conductivities by 1% or less, with a coefficient's size taken as at least 86 μV/K and at most 500."]}, "run_times": {"this_property": ["r²SCAN+SOC single point with band energies, 2 runs (32 atoms, 16 k-points): 45 s (bands at 28 k-points) and 1.9 min (bands at 91 k-points) on 16 vCPUs (AMD EPYC).", "r²SCAN+SOC single point with band energies, 4 runs (32 atoms, 16 k-points): from 3.7 min (bands at 113 k-points) to 11 min (bands at 112 k-points) on 16 vCPUs (Intel Xeon), summing to 28 min.", "BoltzTraP2, band interpolation and Boltzmann transport, 3 runs (32 atoms, 28 bands): from 21 s (524 irreducible k-points) to 27 s (268 irreducible k-points) on 4 vCPUs (AMD EPYC), summing to 71 s.", "BoltzTraP2, band interpolation and search for valleys (32 atoms, 28 bands, 79 irreducible k-points): 2 s on 4 vCPUs (AMD EPYC).", "Together these used 8.3 vCPU-hours."]}}